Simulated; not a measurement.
{"defect": "P in place of Si", "passivant": "H", "place": "3.1 Å into the Si from interface 1, the upper (001) face of Si under SiO₂", "stack": "HfO₂/SiO₂ on Si(001)", "series": ["H beside P on the Si site of Si in a stack of HfO₂/SiO₂ on Si(001), by its depth at interface 1, the upper (001) face of Si under SiO₂"], "model": "The clean cell has 289 atoms and is 10.9 × 10.9 Å in the plane. It repeats 16 Å of Si, 6 Å of amorphous SiO₂, 10 Å of amorphous HfO₂ and 6 Å of amorphous SiO₂, with no vacuum. The cell is a periodic stack of 16 Å of Si(001), at its own r²SCAN lattice in the plane, and 10 Å of amorphous HfO₂, of about 9.5 g/cm³, with 6 Å of amorphous SiO₂ between them on each side. The channel's two faces have 24 Si–O and 4 Si–H bonds, and 2 Si–Si between their own atoms. The film has just enough oxygen to close every shell. The learned potentials NEP89 and PET-MAD melted the film and cooled it over about 160 ps, with restraints that kept the faces' chosen bonds, the layers and a small dipole, and kept it from crystallising. It was chosen from several such quenches for a clean gap and a weak field in the channel, in r²SCAN. r²SCAN made and undid 24 defects in it, to let it settle, and relaxed its atoms and its period. A real interface has many local structures, and this is only one model.", "method": "Plane-wave PAW DFT in our DFT code, with waves that fade out about a cutoff of 510 eV and end at 561, the one k-point (¼, ¼, ¼) and 0.01 eV of Gaussian smearing. The meta-GGA r²SCAN and the screened hybrid HSE06 each relaxed all the atoms, at a fixed lattice. The learned potential PET-MAD, which knows no charge, relaxed 46 starts of the bare defect and 80 with the passivant, and proposed their forms. Rough neutral single points, and then the relaxed states' orbitals, suggested which charges could be stable with the Fermi level between about -0.3 and 1.4 eV on HSE06's scale below. No charge past ±4 was tried, nor past ±2 in a cell that differs from the clean one only by an O atom or an added H. r²SCAN relaxed the likeliest forms, and any that were built by rule, with the charge +1, 0 or −1 when bare and +2, +1 or 0 with the passivant. In each charge that the bare defect or the passivated one held, it also relaxed any new form among the lowest two that another learned potential found from those forms and 32 or more distortions. For the bare and the passivated defect that search had two rounds, whose starts and forms are counted together, repeats included. The second had more and other distortions, and handed up to twice as many forms to r²SCAN. HSE06 relaxed the lowest of them, and further starts. Each charge's lowest state was then solved again with a free spin and a search for lower electronic states. A charge counts only if it stays at the defect, and its periodic images are removed by this study's own solution of Komsa and Pasquarello's model for layered dielectrics. The single points are only of the charges that HSE06 holds. So small a cell can't show a shallow level. A layer's band edges are calculated apart, in the same functional on a k-mesh, and lined up by the potential at its inner atoms. They are the bulk material's, and lack a thin layer's confinement, though a monolayer's are those of the lone sheet. A crystal's have r²SCAN's shift from spin–orbit coupling, which nothing else has, and a glass's lie in the tails of its bands. No energy has vibrations or temperature.", "known_errors": "Against 10 measured activation energies of H₂'s reaction with dangling bonds and of the H's loss, with zero-point terms, HSE06 was 0.35 eV off on average (16% of their size). That missed our marks, but beat predicting no change between like cases. The others' mean misses were: HISS 0.36 eV (17%), r²SCAN 0.39 eV (18%). At the Si and Ge of a channel, its barriers counted from H₂ in the gas were on average 0.33 eV too low (21%), and its energies to free an H atom 0.48 eV too high (18%). Some of the measured barriers count from H₂ dissolved in the oxide, which could move that first error by 0.1 eV (6%) either way. Those are all in Si, SiGe, SiC or SiO₂, and no other material's, passivant's or step's energy was checked. r²SCAN's anharmonic X–H stretches were on average 2.6% from 12 measured ones, some of them on free surfaces. That failed our check, as it did no better between like cases than predicting no change. Against 10 measured levels of dangling bonds at Si and SiC under SiO₂, HSE06 was 0.58 eV off on average (28% of the gap). That failed our check, as it did no better between like cases than predicting no change. On Si its +1/0 levels were on average 0.31 eV too low (28%), and its 0/−1 levels 0.13 eV too high (12%). On SiC those of a C adatom over a second-layer C, which may not be the measured centre, were 2.01 eV too high (62%). Against 46 measured levels of main-group defects in bulk crystals, placed in the middle of such stacks' channels, HSE06 gave a value for 43, and was 0.13 eV off on average (7% of the gap). That missed our marks, but beat predicting no change between like cases. Against 24 measured levels of transition metals placed likewise, HSE06 was 0.18 eV off on average (13% of the gap). That passed our check. Against 9 measured levels in insulators, which are less surely assigned, HSE06 gave a value for 7, and was 0.54 eV off on average (8% of the insulator's calculated gap), mostly too low. That missed our marks, but beat predicting no change between like cases. Against 36 measured valence offsets at insulators, HSE06 was 0.73 eV off on average (36% of their size), mostly too low. That missed our marks, but beat predicting no change between like cases. HSE06's isotropic hyperfine couplings were a median of 22% from 9 measured ones. That missed our marks, but beat predicting no change between like cases. This stack's HSE06 barrier for holes from Si into amorphous SiO₂, as a mean over its interfaces, is 0.61 eV (14%) under the median of 4 laboratories' measurements. This stack's HSE06 barrier for holes from amorphous HfO₂ into amorphous SiO₂, as a mean over its interfaces, is 0.54 eV (53%) under the median of 2 laboratories' measurements. This stack's HSE06 barrier for electrons from the valence edge of Si into amorphous SiO₂, as a mean over its interfaces, is 0.63 eV (15%) under the median of 2 laboratories' measurements. A 4×4 k-mesh moved r²SCAN's formation energies of seven defects by up to 0.03 eV (about 1%) in a stack on Si that is 12 Å wide, and a Si vacancy's by 0.18 eV (about 5%) in one of 11 Å. The search for forms had one round unless the method says two, and it can miss a lower one, above all in a glass. After one round, a harder search put some charge over 0.1 eV lower in r²SCAN in 18 of 70 random defects, by 0.55 eV on average (19% of those formation energies) and up to 1.3. After two, a third round did so in 8 of 50 others, by 0.47 eV on average (23% of those formation energies) and up to 1.0. A state with fewer than two unpaired electrons had our DFT code's light search for lower electronic states, and its standard one lowered none of 180 such states. In 139 defects, VASP's r²SCAN levels on the same structures differed by 0.02 eV on average (0.8% of the first layer's HSE06 gap). In 73 cases drawn at random, a wider search from another seed found a passivated form over 0.1 eV lower in r²SCAN for 21, by up to 3.44 eV (74% of its binding energy). In 69 cases, VASP's r²SCAN binding energy on the same structures differed by 0.03 eV on average (0.5%).", "notes": ["In HSE06's charge +2 and 0 the passivant isn't bonded to P290, as it is in the rest. A level between the two sorts moves the passivant, which may have a barrier.", "The lone interstitial: In HSE06's charge +1 it brings the new bonds Si47–H290 and Si52–H290. In HSE06's charge −1 it brings the new bond Si52–H290.", "Bare: None of the other charges that were tried gave HSE06 a deep level in that range. This cell can't show a shallow level."], "conventions": "Edges, levels and orbitals count from each functional's own valence edge of Si, where that layer comes nearest to the bare defect, though a lone interstitial inside that layer counts from the edge at its own place. A built-in field makes that edge vary with depth, which moves any energy that changes the charge. A binding energy is what it takes to remove the passivant, and a reaction energy is negative where passivation gives energy off. An energy at an edge or at mid-gap has the Fermi level there in Si, and each defect in its lowest held charge. Atoms keep their numbers in the clean stack, added ones follow those, and z runs across the layers. Each near atom is at its periodic image nearest the defect, so a bond may cross the cell's edge. An IAO charge is an atom's charge in our DFT code's intrinsic atomic orbitals.", "band_edges_eV": {"HSE06": {"Si": {"valence": 0.0, "conduction": 1.13}, "amorphous SiO₂": {"valence": -3.96, "conduction": 3.51}, "amorphous HfO₂": {"valence": -3.2, "conduction": 2.35}}, "HISS": {"Si": {"valence": 0.0, "conduction": 1.41}, "amorphous SiO₂": {"valence": -4.45, "conduction": 4.09}, "amorphous HfO₂": {"valence": -3.63, "conduction": 2.72}}, "TASK": {"Si": {"valence": 0.0, "conduction": 1.0}, "amorphous SiO₂": {"valence": -3.74, "conduction": 4.76}, "amorphous HfO₂": {"valence": -2.94, "conduction": 2.38}}, "r²SCAN": {"Si": {"valence": 0.0, "conduction": 0.76}, "amorphous SiO₂": {"valence": -3.36, "conduction": 3.0}, "amorphous HfO₂": {"valence": -2.68, "conduction": 1.76}}, "G₀W₀ from HSE06, in the bulk crystal, on HSE06's scale, with no like correction to the defect's levels": {"known_error": "G₀W₀'s edges aren't shown to be better than the hybrids'. It has no vertex terms or vibrations, its gap of Si is 1.41 eV, or 26% over the 1.12 measured at room temperature, and a start from r²SCAN made seven crystals' gaps 6 to 15% narrower.", "Si": {"valence": -0.55, "conduction": 0.86}}}, "binding_energy_eV": {"against a free H atom": {"with both in charge +1": {"HSE06": 0.86, "HISS": 0.81, "r²SCAN": 1.04}, "at the valence edge": {"HSE06": 1.09, "HISS": 1.19, "r²SCAN": 1.13}, "at mid-gap": {"HSE06": 1.36, "HISS": 1.29, "r²SCAN": 1.51}, "at the conduction edge": {"HSE06": 1.92, "HISS": 2.0, "r²SCAN": 1.88}}, "against interstitial H, as found at one place 6.5 Å into the Si": {"at the valence edge, where HSE06 gives that the charge +1": {"HSE06": -0.34, "r²SCAN": -0.19}, "at mid-gap, where HSE06 gives that the charge +1": {"HSE06": 0.49, "r²SCAN": 0.57}, "at the conduction edge, where HSE06 gives that the charge −1": {"HSE06": 0.94, "r²SCAN": 0.94}}}, "reaction_energy_at_mid-gap_eV": {"exchanging atoms with H₂ molecules": {"HSE06": 0.91, "HISS": 0.97, "r²SCAN": 0.83}}, "effect on the gap of Si": {"bare, it has the charge +1 across the gap, as a fixed charge or an ionised donor; with the passivant, it has a deep level in the gap": ["HSE06", "HISS"], "bare, it has the charge +1 across the gap, as a fixed charge or an ionised donor; with the passivant, it is neutral across the gap": ["TASK", "r²SCAN"]}, "lowest_held_charges_as_the_Fermi_level_rises_through_that_gap": {"bare": {"HSE06": ["+1"], "HISS": ["+1"], "TASK": ["+1"], "r²SCAN": ["+1"]}, "passivated": {"HSE06": ["+2", "0"], "HISS": ["+2", "0"], "TASK": ["0"], "r²SCAN": ["0"]}}, "charge_transition_levels_eV": {"bare": "No deep level was found.", "passivated": {"+2/+1, which are never the lowest together in HSE06": {"HSE06": 0.23, "HISS": 0.38, "TASK": -0.07, "r²SCAN": -0.03}, "+2/0": {"HSE06": 0.15, "HISS": 0.3, "TASK": -0.11, "r²SCAN": -0.06}, "+1/0, which are never the lowest together in HSE06": {"HSE06": 0.06, "HISS": 0.22, "TASK": -0.15, "r²SCAN": -0.09}}}, "agreement_of_the_functionals": {"spread_of_the_binding_energy_at_mid-gap": "0.22 eV, or 16% of HSE06's binding energy", "all_give_the_reaction_with_the_elements_one_sign": true}, "bare_at_mid-gap_in_HSE06": [{"charge": "+1", "net_spin_moment_mu_B": 0, "atoms": [{"atom": "P290", "bonds_angstrom": {"Si82": 2.34, "Si85": 2.342, "Si69": 2.349, "Si66": 2.368}, "bond_angles_degrees": [107.7, 108.2, 108.5, 109.8, 110.6, 112.1], "iao_charge": -0.01}], "new_bonds_angstrom": {"Si66–P290": 2.37, "Si69–P290": 2.35, "Si82–P290": 2.34, "Si85–P290": 2.34}, "largest_move_of_a_host_atom_angstrom": {"within 5 Å": 0.08, "beyond": 0.11}, "included_correction_for_periodic_images_eV": -0.06}], "passivated_in_HSE06": [{"charge": "+2", "net_spin_moment_mu_B": 0, "atoms": [{"atom": "P290", "bonds_angstrom": {"Si85": 2.306, "Si82": 2.328, "Si69": 2.36, "Si66": 2.381}, "bond_angles_degrees": [102.3, 109.5, 110.3, 110.5, 110.8, 113.3], "iao_charge": -0.02}, {"atom": "H291", "bonds_angstrom": {"Si85": 1.591, "Si80": 1.654}, "bond_angles_degrees": [163.8], "iao_charge": -0.12}, {"atom": "Si80", "bonds_angstrom": {"H291": 1.654, "Si71": 2.323, "Si70": 2.34, "Si88": 2.344}, "bond_angles_degrees": [93.5, 104.2, 105.1, 115.8, 116.7, 116.9], "iao_charge": 0.23, "iao_charge_in_the_clean_stack": 0.0}, {"atom": "Si85", "bonds_angstrom": {"H291": 1.591, "P290": 2.306, "Si94": 2.409, "Si95": 2.425}, "bond_angles_degrees": [89.5, 95.6, 99.0, 117.8, 118.5, 121.8], "iao_charge": 0.12, "iao_charge_in_the_clean_stack": -0.18}], "new_bonds_angstrom": {"Si66–P290": 2.38, "Si69–P290": 2.36, "Si80–H291": 1.65, "Si82–P290": 2.33, "Si85–P290": 2.31, "Si85–H291": 1.59}, "broken_bonds_angstrom": {"Si80–Si85": 3.21}, "largest_move_of_a_host_atom_angstrom": {"within 5 Å": 0.44, "beyond": 0.15}, "localised_orbitals": [{"eV": 0.67, "spin": "both", "filling": 0.0, "share_on_the_near_atoms": 0.63, "largest_shares": {"Si80": 0.16, "Si85": 0.14, "H291": 0.07, "P290": 0.04}}], "included_correction_for_periodic_images_eV": -0.25}, {"charge": "+1", "net_spin_moment_mu_B": 1, "atoms": [{"atom": "P290", "bonds_angstrom": {"H291": 1.635, "Si82": 2.289, "Si69": 2.293, "Si85": 2.299}, "bond_angles_degrees": [98.3, 99.1, 99.7, 114.8, 118.0, 119.9], "iao_charge": 0.03}, {"atom": "H291", "bonds_angstrom": {"P290": 1.635, "Si66": 1.672}, "bond_angles_degrees": [177.0], "iao_charge": -0.06}], "new_bonds_angstrom": {"Si66–H291": 1.67, "Si69–P290": 2.29, "Si82–P290": 2.29, "Si85–P290": 2.3, "P290–H291": 1.63}, "largest_move_of_a_host_atom_angstrom": {"within 5 Å": 0.4, "beyond": 0.13}, "hirshfeld_spins": {"P290": 0.31, "Si66": 0.24, "H291": 0.05}, "hyperfine_couplings_MHz": [{"atom": "P290", "isotope": "P-31", "isotropic": 440.4, "principal_values": [303.3, 304.3, 713.7]}, {"atom": "Si66", "isotope": "Si-29", "isotropic": -115.1, "principal_values": [-200.7, -72.3, -72.2]}, {"atom": "H291", "isotope": "H-1", "isotropic": -23.2, "principal_values": [-45.6, -45.6, 21.7]}, {"atom": "Si63", "isotope": "Si-29", "isotropic": 4.7, "principal_values": [0.9, 6.0, 7.1]}], "localised_orbitals": [{"eV": -0.54, "spin": "up", "filling": 1.0, "share_on_the_near_atoms": 0.62, "largest_shares": {"P290": 0.18, "Si66": 0.12, "H291": 0.1}}, {"eV": 0.51, "spin": "down", "filling": 0.0, "share_on_the_near_atoms": 0.73, "largest_shares": {"P290": 0.22, "Si66": 0.16, "H291": 0.13}}], "included_correction_for_periodic_images_eV": -0.07}, {"charge": "0", "net_spin_moment_mu_B": 0, "atoms": [{"atom": "P290", "bonds_angstrom": {"Si82": 2.251, "Si85": 2.261, "Si69": 2.276}, "bond_angles_degrees": [114.4, 118.7, 121.8], "iao_charge": -0.27}, {"atom": "H291", "bonds_angstrom": {"Si66": 1.486}, "iao_charge": -0.09}], "new_bonds_angstrom": {"Si66–H291": 1.49, "Si69–P290": 2.28, "Si82–P290": 2.25, "Si85–P290": 2.26}, "largest_move_of_a_host_atom_angstrom": {"within 5 Å": 0.25, "beyond": 0.13}, "localised_orbitals": [{"eV": -0.36, "spin": "both", "filling": 1.0, "share_on_the_near_atoms": 0.51, "largest_shares": {"P290": 0.23, "Si85": 0.04}}], "included_correction_for_periodic_images_eV": 0.0, "near_atoms_angstrom": {"P290": [0.65, -0.64, 0.72], "H291": [-0.65, 0.64, -0.72], "Si69": [1.39, -1.42, -1.28], "Si82": [-1.33, -1.47, 1.37], "Si85": [1.39, 1.37, 1.45], "Si66": [-1.5, 1.53, -1.56], "Si74": [-2.67, -2.61, -0.23], "Si80": [2.63, 2.72, -0.09], "Si62": [2.61, 0.01, -2.76], "Si61": [-0.02, -2.65, -2.74], "Si78": [2.7, -2.81, 0.07], "Si76": [-2.75, 2.83, -0.09], "Si63": [-0.06, 2.81, -2.86], "Si58": [-2.81, 0.09, -2.88], "Si94": [3.13, 0.27, 2.6], "Si93": [-0.61, -3.31, 2.66], "Si86": [4.11, -1.39, 1.29], "Si87": [1.31, -4.15, 1.52], "O105": [2.56, -0.52, 3.91]}}], "hydrogen's_vibrations_in_r²SCAN": {"charge": "0", "stretches_with_only_that_bond's_atoms_moving_per_cm": [{"bond": "Si66–H291", "length_angstrom": 1.487, "with_H": {"harmonic": 2120, "anharmonic_fundamental": 2008}, "with_D": {"harmonic": 1525, "anharmonic_fundamental": 1468}}], "harmonic_modes_of_its_H_with_all_other_atoms_held_per_cm": [589, 598, 2088], "their_zero_point_energy_eV": {"H": 0.203, "D": 0.144}}, "higher_forms_with_the_passivant": {"charge +2": {"HSE06": [{"eV_higher": 0.38, "net_spin_moment_mu_B": 0, "new_bonds_angstrom": {"Si69–P290": 2.33, "Si82–P290": 2.32, "Si85–P290": 2.33, "P290–H291": 1.44}}], "r²SCAN": [{"eV_higher": 0.04, "net_spin_moment_mu_B": 0, "new_bonds_angstrom": {"Si66–H291": 1.79, "Si69–P290": 2.31, "Si82–P290": 2.3, "Si85–P290": 2.31, "P290–H291": 1.53}}, {"eV_higher": 0.11, "net_spin_moment_mu_B": 0, "new_bonds_angstrom": {"Si63–H291": 1.64, "Si66–P290": 2.34, "Si66–H291": 1.58, "Si69–P290": 2.37, "Si82–P290": 2.33, "Si85–P290": 2.35}, "broken_bonds_angstrom": {"Si63–Si66": 3.14}}, {"eV_higher": 0.23, "net_spin_moment_mu_B": 0, "new_bonds_angstrom": {"Si66–P290": 2.33, "Si69–H291": 1.79, "Si82–P290": 2.32, "Si85–P290": 2.31, "P290–H291": 1.51}}, {"eV_higher": 0.28, "net_spin_moment_mu_B": 0, "new_bonds_angstrom": {"Si66–P290": 2.29, "Si69–P290": 2.27, "Si82–P290": 2.27, "Si85–H291": 1.55}}]}, "charge +1": {"HSE06": [{"eV_higher": 0.2, "net_spin_moment_mu_B": 1, "new_bonds_angstrom": {"Si66–P290": 2.36, "Si69–P290": 2.35, "Si80–H291": 1.54, "Si82–P290": 2.31, "Si85–P290": 2.3}, "broken_bonds_angstrom": {"Si80–Si85": 3.55}}], "r²SCAN": [{"eV_higher": 0.16, "net_spin_moment_mu_B": 1, "new_bonds_angstrom": {"Si66–P290": 2.31, "Si69–H291": 1.66, "Si82–P290": 2.31, "Si85–P290": 2.29, "P290–H291": 1.63}}, {"eV_higher": 0.19, "net_spin_moment_mu_B": 1, "new_bonds_angstrom": {"Si66–P290": 2.37, "Si69–P290": 2.35, "Si80–H291": 1.55, "Si82–P290": 2.31, "Si85–P290": 2.3}, "broken_bonds_angstrom": {"Si80–Si85": 3.52}}, {"eV_higher": 0.22, "net_spin_moment_mu_B": 1, "new_bonds_angstrom": {"Si66–P290": 2.29, "Si66–H291": 1.61, "Si69–P290": 2.32, "Si76–H291": 1.68, "Si82–P290": 2.34, "Si85–P290": 2.35}, "broken_bonds_angstrom": {"Si66–Si76": 3.27}}, {"eV_higher": 0.26, "net_spin_moment_mu_B": 1, "new_bonds_angstrom": {"Si66–P290": 2.3, "Si69–P290": 2.28, "Si82–P290": 2.28, "Si85–H291": 1.56}}, {"eV_higher": 0.51, "net_spin_moment_mu_B": 1, "new_bonds_angstrom": {"Si63–H291": 1.62, "Si66–P290": 2.37, "Si69–P290": 2.36, "Si82–P290": 2.33, "Si85–P290": 2.35}}]}, "charge 0": {"r²SCAN": [{"eV_higher": 0.17, "net_spin_moment_mu_B": 0, "new_bonds_angstrom": {"Si66–P290": 2.29, "Si69–H291": 1.48, "Si82–P290": 2.28, "Si85–P290": 2.26}}, {"eV_higher": 0.24, "net_spin_moment_mu_B": 0, "new_bonds_angstrom": {"Si66–P290": 2.42, "Si66–H291": 1.59, "Si69–P290": 2.31, "Si82–P290": 2.31, "Si85–P290": 2.33}}, {"eV_higher": 0.28, "net_spin_moment_mu_B": 0, "new_bonds_angstrom": {"Si66–P290": 2.43, "Si66–H291": 1.61, "Si69–P290": 2.34, "Si82–P290": 2.31, "Si85–P290": 2.31}}, {"eV_higher": 0.57, "net_spin_moment_mu_B": 0, "new_bonds_angstrom": {"Si66–P290": 2.34, "Si69–P290": 2.32, "Si85–P290": 2.31, "P290–H291": 1.51}}]}}, "run_times": ["r²SCAN relaxation in our DFT code, 32 runs (289 to 290 atoms): 127 to 645 s each on 16 vCPUs (AMD EPYC, Intel Xeon).", "search of the defect's forms with the learned potential PET-MAD, 6 runs (289 to 290 atoms): 211 to 848 s each on 16 vCPUs (AMD EPYC, Intel Xeon).", "r²SCAN single point with a search for lower states in our DFT code, 4 runs (289 to 290 atoms): 184 to 279 s each on 32 vCPUs (AMD EPYC).", "r²SCAN rough single points on the proposed forms in our DFT code, 13 runs (289 to 290 atoms): 38 to 608 s each on 16 vCPUs (AMD EPYC, AMD EPYC 9755, Intel Xeon).", "r²SCAN relaxation in our DFT code, 39 runs (289 to 290 atoms): 14 to 31 s each on one H100.", "relaxations with a learned potential, and not DFT, 14 runs (289 to 290 atoms): 6 to 16 s each on one shared H100.", "r²SCAN single point with a search for lower states in our DFT code, 4 runs (289 to 290 atoms): 19 to 26 s each on one H100.", "HSE06 relaxation in our DFT code, 4 runs (289 to 290 atoms): 290 to 1,132 s each on 32 vCPUs (AMD EPYC).", "HSE06 single point with a search for lower states in our DFT code, 5 runs (289 to 290 atoms): 66 to 78 s each on one H100.", "HSE06 relaxation in our DFT code, 8 runs (289 to 290 atoms): 22 to 65 s each on one H100.", "HISS single point with a search for lower states in our DFT code, 4 runs (289 to 290 atoms): 101 to 145 s each on one H100.", "HISS single point with a search for lower states in our DFT code (289 atoms): 100 s on one H200.", "TASK single point with a search for lower states in our DFT code, 4 runs (289 to 290 atoms): 20 to 24 s each on one H100.", "TASK single point with a search for lower states in our DFT code (289 atoms): 215 s on 32 vCPUs (AMD EPYC).", "r²SCAN displacements of hydrogen in our DFT code (290 atoms): 1,152 s on 16 vCPUs (Intel Xeon 6975P-C).", "HSE06 relaxation in our DFT code, 3 runs (290 atoms): 27 to 62 s each on one H200.", "HSE06 single point with a search for lower states in our DFT code, 3 runs (290 atoms): 68 to 81 s each on one H200."]}